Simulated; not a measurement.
{"formula": "K3Ag2Br7", "space_group": "I4/mmm", "property": "electric field gradients and quadrupole couplings", "method": {"name": "r²SCAN+rVV10", "program": "dft", "known_error": "In our tests on 74 crystals, 83 quadrupole couplings of various elements lay typically 10% from the measured ones, and within 25% four times in five, though small ones can be far off."}, "notes": ["The gradients are for atoms at rest. Vzz is the tensor's principal value of largest size. A coupling is the size of eQVzz/h, for the isotope's tabulated quadrupole moment Q (Stone, IAEA, INDC(NDS)-0833, 2021). A site's number counts its element's sites in the structure's order."], "caution": "Some of these results are doubtful; see the notes after them.", "values": {"sites": {"K1": {"Vzz_1e21_V_per_m2": 0.06, "asymmetry": 0.0, "isotope": "39K", "quadrupole_coupling_size_MHz": 0.081, "highest_NQR_line_MHz": 0.041}, "K2": {"Vzz_1e21_V_per_m2": -0.69, "asymmetry": 0.0, "isotope": "39K", "quadrupole_coupling_size_MHz": 1.01, "highest_NQR_line_MHz": 0.506}, "Ag": {"Vzz_1e21_V_per_m2": null}, "Br1": {"Vzz_1e21_V_per_m2": 53.9, "asymmetry": 0.0, "Vzz_axis": "along c (towards a neighbouring Ag)", "isotope": "79Br", "quadrupole_coupling_size_MHz": 403, "highest_NQR_line_MHz": 201}, "Br2": {"Vzz_1e21_V_per_m2": 22.9, "asymmetry": 0.0, "Vzz_axis": "along c (towards a neighbouring Ag)", "isotope": "79Br", "quadrupole_coupling_size_MHz": 171, "highest_NQR_line_MHz": 85.5}, "Br3": {"Vzz_1e21_V_per_m2": 40.3, "asymmetry": 0.08, "Vzz_axis": "at right angles to c (towards a neighbouring Ag)", "isotope": "79Br", "quadrupole_coupling_size_MHz": 301, "highest_NQR_line_MHz": 150}}}, "structure": {"cell": {"a": 5.313, "c": 26.458}, "sites": [["K", "2a", 0, 0, 0], ["K", "4e", 0, 0, 0.1778], ["Ag", "4e", 0, 0, 0.3999], ["Br", "2b", 0, 0, 0.5], ["Br", "4e", 0, 0, 0.2995], ["Br", "8g", 0, 0.5, 0.0942]], "relaxed_in": "r²SCAN+rVV10", "starting_structure": "a calculated one from the Alexandria database"}, "ground_state": {"method": "r²SCAN+rVV10", "program": "dft", "energy_above_hull_meV_per_atom": 19, "magnetic_order": "none"}, "notes_on_the_results": {"notes": ["In 10²¹ V/m², Vzz comes out as −1.12 (asymmetry 0.00) at Ag. That isn't given as a value, since it changes much with the k-points.", "By Löwdin's projections, Br1's p orbital along the axis of Vzz holds 1.54 electrons, and the two across it 1.96 each on average; Br2's p orbital along the axis of Vzz holds 1.75 electrons, and the two across it 1.95 each on average; Br3's p orbital along the axis of Vzz holds 1.64 electrons, and the two across it 1.95 each on average. These counts move charge from anions to cations, so they compare only between sites with like neighbours, and to about 0.03 electron. In our tests such counts followed large changes of a gradient, but not always those of about 10%.", "At K1 and K2, a coarser mesh of k-points may change the gradient by up to a quarter, or by 0.04 × 10²¹ V/m² where it is small.", "The remaining notes are on the crystal's structure and ground state.", "By the formula's charges, there are holes on its Ag or its anions, which r²SCAN+rVV10 may spread too far. So the real crystal may have moments or a gap, as most other salts with such holes do in our calculations."]}, "run_times": {"this_property": ["r²SCAN+rVV10 single point with electric field gradients, 2 runs (12 atoms): 14 s (256 k-points) and 15 s (576 k-points) on 16 vCPUs (Intel Xeon).", "r²SCAN+rVV10 single point (12 atoms, 256 k-points): 17 s on 16 vCPUs (Intel Xeon).", "Together these used 12 vCPU-minutes."]}}